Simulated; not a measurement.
{"formula": "Li2Ba3I8", "space_group": "C2/m", "property": "electric field gradients and quadrupole couplings", "method": {"name": "r²SCAN+rVV10", "program": "dft", "known_error": "In our tests on 74 crystals, 83 quadrupole couplings of various elements lay typically 10% from the measured ones, and within 25% four times in five, though small ones can be far off."}, "notes": ["The gradients are for atoms at rest. Vzz is the tensor's principal value of largest size. A coupling is the size of eQVzz/h, for the isotope's tabulated quadrupole moment Q (Stone, IAEA, INDC(NDS)-0833, 2021). A site's number counts its element's sites in the structure's order.", "Spin–orbit coupling is left out, which can move the gradients at and beside I. In our tests it moved some heavy elements' by next to nothing, and Bi's in Bi₂Se₃ by over half.", "The remaining notes are on the crystal's structure and ground state.", "The gap of a halide in r²SCAN+rVV10 is typically 25 to 35% too narrow, by our tests.", "With spin–orbit coupling a gap in r²SCAN+rVV10 is usually too narrow, so it needn't be nearer the real one than the gap without."], "caution": "Some of these results are doubtful; see the notes after them.", "structure": {"cell": {"a": 14.695, "b": 10.095, "c": 8.618, "beta": 112.66}, "sites": [["Li", "4i", 0.3418, 0, 0.8846], ["Ba", "2a", 0, 0, 0], ["Ba", "4h", 0, 0.2664, 0.5], ["I", "4i", 0.1287, 0, 0.7392], ["I", "4i", 0.3645, 0, 0.2202], ["I", "8j", 0.1316, 0.2584, 0.2467]], "relaxed_in": "r²SCAN+rVV10", "starting_structure": "a calculated one from the Alexandria database"}, "values": {"sites": {"Li": {"Vzz_1e21_V_per_m2": 0.076, "asymmetry": 0.34, "isotope": "7Li", "quadrupole_coupling_size_MHz": 0.073, "highest_NQR_line_MHz": 0.037}, "Ba1": {"Vzz_1e21_V_per_m2": -4.38, "asymmetry": 0.76, "isotope": "137Ba", "quadrupole_coupling_size_MHz": 25.0, "highest_NQR_line_MHz": 13.6}, "Ba2": {"Vzz_1e21_V_per_m2": -3.53, "asymmetry": 0.81, "isotope": "137Ba", "quadrupole_coupling_size_MHz": 20.1, "highest_NQR_line_MHz": 11.1}, "I1": {"Vzz_1e21_V_per_m2": 3.7, "asymmetry": 0.29, "Vzz_axis": "towards a neighbouring Li", "isotope": "127I", "quadrupole_coupling_size_MHz": 61.5, "highest_NQR_line_MHz": 18.2}, "I2": {"Vzz_1e21_V_per_m2": 11.2, "asymmetry": 0.66, "Vzz_axis": "at 19° to its shortest bond (to Li)", "isotope": "127I", "quadrupole_coupling_size_MHz": 187, "highest_NQR_line_MHz": 52.3}, "I3": {"Vzz_1e21_V_per_m2": -10.7, "asymmetry": 0.97, "Vzz_axis": "at 75° to its shortest bond (to Li)", "isotope": "127I", "quadrupole_coupling_size_MHz": 177, "highest_NQR_line_MHz": 47.1}}}, "ground_state": {"method": "r²SCAN+rVV10", "program": "dft", "energy_above_hull_meV_per_atom": 98, "magnetic_order": "none"}, "notes_on_the_results": {"notes": ["By Löwdin's projections, I1's p orbital along the axis of Vzz holds 1.81 electrons, and the two across it 1.81 each on average; I2's p orbital along the axis of Vzz holds 1.79 electrons, and the two across it 1.85 each on average; I3's p orbital along the axis of Vzz holds 1.88 electrons, and the two across it 1.81 each on average. These counts move charge from anions to cations, so they compare only between sites with like neighbours, and to about 0.03 electron. In our tests an imbalance of under 0.2 electron followed the gradient poorly.", "Where the asymmetry is near 1, Vzz's sign and axis say little."]}, "run_times": {"this_property": ["r²SCAN+rVV10 single point with electric field gradients (13 atoms, 75 k-points): 15 s on 16 vCPUs (Intel Xeon).", "r²SCAN+rVV10 single point (13 atoms, 75 k-points): 19 s on 16 vCPUs (Intel Xeon).", "Together these used 9.1 vCPU-minutes."]}}